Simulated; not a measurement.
{"formula": "Nb3Pb", "space_group": "Pm-3n", "property": "magnetic order and moments", "units": {"net spin moment": "μB per formula unit"}, "notes": ["The measured volume is a single paper's, mostly at room temperature, and other papers' can differ from it by 1 or 2%.", "A ground state's magnetic order is among collinear orders.", "A ground state's net spin moment is of the spins alone.", "A hybrid's magnetic order is among a few collinear orders from r²SCAN's search.", "The starting structure is a measured one from the Crystallography Open Database, with 8 atoms in the primitive cell.", "Each ground state has the lowest of a few collinear magnetic orders, which needn't be the real crystal's.", "A method without structure_from relaxed the crystal itself. Its time sums all of its runs on this crystal, with any search of magnetic orders. A method with structure_from starts from that ground state, whose runs its time leaves out, and so does one with relaxed_again_from, which then relaxes the crystal by its own method. Runs on elements and free atoms, which many crystals share, are mostly left out too. Machines differ, so like runs' times can differ severalfold. K-points are counted before symmetry."], "calculated": {"the local density approximation": [{"method": "LDA", "program": "our DFT code", "values": {"magnetic order": "none", "net spin moment": 0.0}, "volume_above_measured_percent": -0.1, "vCPU_hours": 0.22, "longest_run": "Our DFT code, LDA single point with band energies (8 atoms, 500 k-points, bands at 78 k-points): 25 s on 4 vCPUs (Intel Xeon)"}], "GGAs": [{"method": "AM05", "program": "VASP 6.6.1", "values": {"magnetic order": "none", "net spin moment": 0.0}, "volume_above_measured_percent": 1.8}, {"method": "BLYP", "program": "our DFT code", "values": {"magnetic order": "none", "net spin moment": 0.0}, "volume_above_measured_percent": 10.7, "vCPU_hours": 0.26, "longest_run": "Our DFT code, BLYP single point (16 atoms, 128 k-points, spin-polarised, light settings): 37 s on 4 vCPUs (Intel Xeon)"}, {"method": "PBE", "program": "VASP 6.6.1", "values": {"magnetic order": "none", "net spin moment": 0.0}, "volume_above_measured_percent": 5.9}, {"method": "PBE", "program": "our DFT code", "values": {"magnetic order": "none", "net spin moment": 0.0}, "volume_above_measured_percent": 5.9, "vCPU_hours": 0.33, "longest_run": "Our DFT code, PBE single point (16 atoms, 128 k-points, spin-polarised, light settings): 56 s on 4 vCPUs (Intel Xeon)"}, {"method": "PBEsol", "program": "our DFT code", "values": {"magnetic order": "none", "net spin moment": 0.0}, "volume_above_measured_percent": 2.1, "vCPU_hours": 0.28, "longest_run": "Our DFT code, PBEsol single point (16 atoms, 128 k-points, spin-polarised, light settings): 39 s on 4 vCPUs (Intel Xeon)"}, {"method": "PBEsol", "program": "VASP 6.6.1", "values": {"magnetic order": "none", "net spin moment": 0.0}, "volume_above_measured_percent": 2.1}, {"method": "revPBE", "program": "our DFT code", "values": {"magnetic order": "none", "net spin moment": 0.0}, "volume_above_measured_percent": 7.3, "vCPU_hours": 0.22, "longest_run": "Our DFT code, revPBE relaxation (8 atoms, 256 k-points, spin-polarised, 4 steps): 30 s on 4 vCPUs (Intel Xeon)"}, {"method": "RPBE", "program": "our DFT code", "values": {"magnetic order": "none", "net spin moment": 0.0}, "volume_above_measured_percent": 7.8, "vCPU_hours": 0.28, "longest_run": "Our DFT code, RPBE single point (16 atoms, 128 k-points, spin-polarised, light settings): 57 s on 4 vCPUs (Intel Xeon)"}], "GGAs with dispersion forces": [{"method": "BEEF-vdW", "program": "VASP 6.6.1", "values": {"magnetic order": "none", "net spin moment": 0.0}, "volume_above_measured_percent": 6.6}, {"method": "optB86b-vdW", "program": "VASP 6.6.1", "values": {"magnetic order": "none", "net spin moment": 0.0}, "volume_above_measured_percent": 3.7}, {"method": "optB88-vdW", "program": "VASP 6.6.1", "values": {"magnetic order": "none", "net spin moment": 0.0}, "volume_above_measured_percent": 5.6}, {"method": "PBE+D3", "program": "our DFT code", "values": {"magnetic order": "none", "net spin moment": 0.0}, "volume_above_measured_percent": 2.0, "vCPU_hours": 0.26, "longest_run": "Our DFT code, PBE+D3 single point (16 atoms, 128 k-points, spin-polarised, light settings): 29 s on 4 vCPUs (Intel Xeon)"}, {"method": "rev-vdW-DF2", "program": "VASP 6.6.1", "values": {"magnetic order": "none", "net spin moment": 0.0}, "volume_above_measured_percent": 4.0}, {"method": "revPBE+D3", "program": "our DFT code", "values": {"magnetic order": "none", "net spin moment": 0.0}, "volume_above_measured_percent": 0.0, "vCPU_hours": 0.31, "longest_run": "Our DFT code, revPBE+D3 single point (16 atoms, 128 k-points, spin-polarised, light settings): 39 s on 4 vCPUs (Intel Xeon)"}, {"method": "rVV10", "program": "VASP 6.6.1", "values": {"magnetic order": "none", "net spin moment": 0.0}, "volume_above_measured_percent": 8.3}, {"method": "vdW-DF-cx", "program": "VASP 6.6.1", "values": {"magnetic order": "none", "net spin moment": 0.0}, "volume_above_measured_percent": 2.6}, {"method": "vdW-DF2", "program": "VASP 6.6.1", "values": {"magnetic order": "none", "net spin moment": 0.0}, "volume_above_measured_percent": 13.5}, {"method": "vdW-DF3-opt2", "program": "VASP 6.6.1", "values": {"magnetic order": "none", "net spin moment": 0.0}, "volume_above_measured_percent": 3.6}], "meta-GGAs": [{"method": "LAK", "program": "VASP 6.6.1", "qualified_as": {"magnetic order": "undecided"}, "values": {"magnetic order": "ferromagnetic", "net spin moment": 0.44}, "volume_above_measured_percent": 9.7}, {"method": "MS2", "program": "VASP 6.6.1", "values": {"magnetic order": "none", "net spin moment": 0.0}, "volume_above_measured_percent": 3.0}, {"method": "OFR2", "program": "VASP 6.6.1", "values": {"magnetic order": "none", "net spin moment": 0.0}, "volume_above_measured_percent": 3.4}, {"method": "revTPSS", "program": "VASP 6.6.1", "values": {"magnetic order": "none", "net spin moment": 0.0}, "volume_above_measured_percent": 2.9}, {"method": "r²SCAN", "program": "our DFT code", "qualified_as": {"magnetic order": "with moments that are too faint to trust"}, "values": {"magnetic order": "ferromagnetic", "net spin moment": 0.32}, "volume_above_measured_percent": 4.7, "vCPU_hours": 0.41, "longest_run": "Our DFT code, r²SCAN single point with density of states (8 atoms, 128 k-points, 1,024-point k-mesh for the density of states, spin-polarised): 38 s on 4 vCPUs (Intel Xeon)"}, {"method": "r²SCAN", "program": "VASP 6.6.1", "values": {"magnetic order": "none", "net spin moment": 0.0}, "volume_above_measured_percent": 4.8}, {"method": "r²SCAN", "program": "ABINIT 10.8.3", "values": {"magnetic order": "none", "net spin moment": 0.0}, "volume_above_measured_percent": 4.7}, {"method": "r²SCAN+D3", "program": "our DFT code", "qualified_as": {"magnetic order": "with moments that are too faint to trust"}, "values": {"magnetic order": "ferromagnetic", "net spin moment": 0.17}, "volume_above_measured_percent": 3.0, "vCPU_hours": 0.45, "longest_run": "Our DFT code, r²SCAN+D3 single point (16 atoms, 128 k-points, spin-polarised, light settings): 66 s on 4 vCPUs (Intel Xeon)"}, {"method": "r²SCAN+D4", "program": "our DFT code", "qualified_as": {"magnetic order": "with moments that are too faint to trust"}, "values": {"magnetic order": "ferromagnetic", "net spin moment": 0.32}, "volume_above_measured_percent": 4.2, "vCPU_hours": 0.41, "longest_run": "Our DFT code, r²SCAN+D4 relaxation (8 atoms, 256 k-points, spin-polarised, 4 steps): 40 s on 4 vCPUs (Intel Xeon)"}, {"method": "r²SCAN+rVV10", "program": "our DFT code", "qualified_as": {"magnetic order": "with moments that are too faint to trust"}, "values": {"magnetic order": "ferromagnetic", "net spin moment": 0.32}, "volume_above_measured_percent": 3.8, "vCPU_hours": 0.57, "longest_run": "Our DFT code, r²SCAN+rVV10 single point with density of states (8 atoms, 128 k-points, 1,024-point k-mesh for the density of states, spin-polarised): 46 s on 4 vCPUs (Intel Xeon)"}, {"method": "SCAN", "program": "VASP 6.6.1", "values": {"magnetic order": "none", "net spin moment": 0.0}, "volume_above_measured_percent": 3.8}], "hybrid functionals": [{"method": "B3LYP", "program": "our DFT code", "qualified_as": {"magnetic order": "with moments that are too faint to trust"}, "values": {"magnetic order": "ferromagnetic", "net spin moment": 0.71}, "volume_above_measured_percent": 7.4, "vCPU_hours": 2.0, "longest_run": "Our DFT code, B3LYP relaxation (8 atoms, 5×5×5 k-mesh, spin-polarised, 5 steps): 6.1 min on 16 vCPUs (Intel Xeon)"}, {"method": "HSE06", "program": "our DFT code", "qualified_as": {"magnetic order": "with moments that are too faint to trust"}, "values": {"magnetic order": "ferromagnetic", "net spin moment": 0.72}, "volume_above_measured_percent": 3.3, "vCPU_hours": 1.6, "longest_run": "Our DFT code, HSE06 relaxation (8 atoms, 5×5×5 k-mesh, spin-polarised, 5 steps): 4.0 min on 16 vCPUs (AMD EPYC)"}, {"method": "HSE06", "program": "VASP 6.6.1", "qualified_as": {"magnetic order": "its energy against the other sort of order wasn't established"}, "values": {"magnetic order": "ferromagnetic", "net spin moment": 0.99}, "volume_above_measured_percent": 3.1}, {"method": "HSE06+D3", "program": "our DFT code", "qualified_as": {"magnetic order": "with moments that are too faint to trust"}, "values": {"magnetic order": "ferromagnetic", "net spin moment": 0.7}, "volume_above_measured_percent": -1.7, "vCPU_hours": 1.4, "longest_run": "Our DFT code, HSE06+D3 relaxation (8 atoms, 5×5×5 k-mesh, spin-polarised, 5 steps): 3.6 min on 16 vCPUs (AMD EPYC)"}, {"method": "HSEsol", "program": "our DFT code", "qualified_as": {"magnetic order": "with moments that are too faint to trust"}, "values": {"magnetic order": "ferromagnetic", "net spin moment": 0.7}, "volume_above_measured_percent": 1.1, "vCPU_hours": 1.4, "longest_run": "Our DFT code, HSEsol relaxation (8 atoms, 5×5×5 k-mesh, spin-polarised, 5 steps): 3.8 min on 16 vCPUs (Intel Xeon)"}, {"method": "PBE0", "program": "our DFT code", "qualified_as": {"magnetic order": "with moments that are too faint to trust"}, "values": {"magnetic order": "ferromagnetic", "net spin moment": 0.71}, "volume_above_measured_percent": 3.4, "vCPU_hours": 2.7, "longest_run": "Our DFT code, PBE0 relaxation (8 atoms, 5×5×5 k-mesh, spin-polarised, 5 steps): 8.8 min on 16 vCPUs (AMD EPYC)"}, {"method": "r²SCAN0", "program": "our DFT code", "qualified_as": {"magnetic order": "with moments that are too faint to trust"}, "values": {"magnetic order": "ferromagnetic", "net spin moment": 0.71}, "volume_above_measured_percent": 3.0, "vCPU_hours": 1.2, "longest_run": "Our DFT code, r²SCAN0 relaxation (8 atoms, 5×5×5 k-mesh, spin-polarised, 5 steps): 3.2 min on 16 vCPUs (AMD EPYC)"}, {"method": "r²SCANh", "program": "our DFT code", "qualified_as": {"magnetic order": "with moments that are too faint to trust"}, "values": {"magnetic order": "ferromagnetic", "net spin moment": 0.72}, "volume_above_measured_percent": 4.0, "vCPU_hours": 1.3, "longest_run": "Our DFT code, r²SCANh relaxation (8 atoms, 5×5×5 k-mesh, spin-polarised, 4 steps): 3.7 min on 16 vCPUs (Intel Xeon)"}]}}